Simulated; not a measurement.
{"formula": "La8RuCu2", "space_group": "C2/m", "property": "Mössbauer parameters", "of": {"nucleus": "99Ru"}, "method": {"name": "r²SCAN", "program": "dft", "known_error": "In our tests its isomer shifts missed 11 measured ones by 0.06 mm/s on average, of a range of 1.9."}, "notes": ["The parameters are for atoms at rest. Velocities are for the γ ray of 89.4 keV. The coupling is eQVzz, for the excited level's tabulated quadrupole moment Q of +231 mb (Stone, IAEA, INDC(NDS)-0833, 2021).", "The isomer shift is against Ru metal, from the density at the nucleus by a straight line that is fitted to the measured shifts of 11 sites. Four of those are complex ions, which we calculated in salts of our own choice. We haven't compared this nucleus's calculated couplings with measured ones.", "Where the asymmetry is near 1, the signs and Vzz's axis say little."], "values": {"sites": {"Ru": {"isomer_shift_mm_per_s": 0.18, "quadrupole_coupling_mm_per_s": 0.93, "Vzz_1e21_V_per_m2": 12.0, "asymmetry": 0.98}}}, "structure": {"cell": {"a": 17.852, "b": 4.974, "c": 7.376, "beta": 92.55}, "sites": [["La", "4i", 0.0911, 0, 0.4626], ["La", "4i", 0.1516, 0, 0.982], ["La", "4i", 0.2876, 0, 0.6633], ["La", "4i", 0.4806, 0, 0.2234], ["Ru", "2a", 0, 0, 0], ["Cu", "4i", 0.3085, 0, 0.2675]], "relaxed_in": "r²SCAN", "starting_structure": "a calculated one from the Alexandria database"}, "ground_state": {"method": "r²SCAN", "program": "dft", "energy_above_hull_meV_per_atom": 66, "magnetic_order": "none"}, "notes_on_the_results": {"notes": ["At Ru the asymmetry is so near 1 that the quadrupole coupling and Vzz have no sign.", "By Löwdin's projections, Ru's d orbitals hold 7.47 electrons, and dxy + dx²−y² − (dxz + dyz)/2 − dz² is +0.06, with z along the axis of Vzz. These counts move charge from anions to cations, so they compare only between sites with like neighbours, and to about 0.03 electron. A positive imbalance makes Vzz more positive, but uneven p orbitals, which aren't counted, often outweigh it."]}, "run_times": {"this_property": ["r²SCAN single point with electric field gradients, 2 runs (11 atoms): 14 s (288 k-points) and 26 s (588 k-points) on 16 vCPUs (AMD EPYC).", "r²SCAN single point (11 atoms, 288 k-points): 25 s on 16 vCPUs (AMD EPYC).", "Together these used 17 vCPU-minutes."]}}